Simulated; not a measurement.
{"formula": "CrO(SeO4)", "space_group": "P-1", "property": "surface energy and band edges", "of": {"face": "(1 0 -1)", "terminations": ["O, with O at 0.80 Å beneath it as cut", "O, with Cr at 0.94 Å beneath it as cut"]}, "method": {"name": "r²SCAN on a slab", "program": "dft"}, "notes": ["The cut isn't flat, but goes round some atoms.", "The cut breaks 8.4 Cr–O (1.84 to 1.97 Å) bonds per nm², for the two new faces together.", "The slab's two sides differ, so its energy and stress are their means, and any pair of numbers is in the order of the terminations.", "The slab is bare and stoichiometric. A learned potential (PET-OMat) chose its cut.", "The remaining notes are on the crystal's structure and ground state.", "r²SCAN can choose the wrong magnetic order, or give one to a crystal that really has none."], "caution": "Some of these results are doubtful; see the notes after them.", "structure": {"cell": {"a": 5.242, "b": 5.265, "c": 7.008, "alpha": 109.67, "beta": 109.46, "gamma": 91.14}, "sites": [["Cr", "1a", 0, 0, 0], ["Cr", "1b", 0, 0, 0.5], ["Se", "2i", 0.3788, 0.6244, 0.2512], ["O", "2i", 0.0442, 0.9585, 0.7419], ["O", "2i", 0.2507, 0.7336, 0.0482], ["O", "2i", 0.2748, 0.7575, 0.4583], ["O", "2i", 0.2855, 0.3237, 0.6558], ["O", "2i", 0.3174, 0.2908, 0.1579]], "relaxed_in": "r²SCAN", "starting_structure": "a calculated one from the Alexandria database", "slab": {"atoms": 140, "thickness_A": 23.8, "surface_cell": {"a": 7.34, "b": 10.28, "gamma": 108.8}}}, "values": {"mean_surface_energy_J_per_m2": null, "ionisation_energy_eV": null, "electron_affinity_eV": null}, "ground_state": {"method": "r²SCAN", "program": "dft", "energy_above_hull_meV_per_atom": 55, "magnetic_order": "antiferromagnetic", "kind_of_order_is_decided_in_this_method": false}, "notes_on_the_results": {"notes": ["As cut, the slab has an electric field inside, from a polar cut or from charge that passes between its sides, and it wasn't relaxed. Another termination of this face needn't have one. Such a field tilts a slab's levels, and makes its energy depend on its thickness. So its figures are unreliable, and none is given as a value.", "The remaining notes are on the crystal's structure and ground state.", "The magnetic order is undecided, since the lowest states are too close to rank with confidence.", "Without a U, the gap in r²SCAN of a compound with moments on an open d shell can be several times too narrow."], "on_the_method": {"known_error": "None applies, since it gives no value."}}, "run_times": {"this_property": ["The learned potential PET-OMat, first guess at the structure, which DFT may not use (28 atoms): 12 s on 4 vCPUs (AMD EPYC).", "The learned potential PET-OMat, screening and relaxations of candidate slabs, 4 runs: from 3.3 min (at most 96 atoms, 1 face) to 11 min (at most 96 atoms, 10 faces) on 16 vCPUs, summing to 27 min.", "r²SCAN relaxation in a fixed cell, 5 runs (spin-polarised, cell with vacuum): from 2.9 min (56 atoms, 9 k-points, 8 steps) to 12 min (140 atoms, 9 k-points, 8 steps) on 16 vCPUs (Intel Xeon), summing to 31 min.", "r²SCAN single point, 13 runs (spin-polarised): from 16 s (28 atoms, 96 k-points) to 15 min (140 atoms, 12 k-points, cell with vacuum) on 16 vCPUs, summing to 57 min.", "r²SCAN single point, 2 runs (140 atoms, 48 k-points, spin-polarised, cell with vacuum): 13 to 24 min each on 32 vCPUs (AMD EPYC).", "r²SCAN single point with band energies, 4 runs (spin-polarised): from 12 s (28 atoms, 3×3×3 k-mesh, bands at 1 k-point) to 15 min (140 atoms, 12 k-points, bands at 17 k-points, cell with vacuum) on 16 vCPUs (Intel Xeon), summing to 21 min.", "HSE06 single point with band energies (28 atoms, 3×3×3 k-mesh, bands at 3 k-points, spin-polarised): 2.0 min on 16 vCPUs (Intel Xeon).", "HSE06 single point, 2 runs (84 atoms, 6 k-points, spin-polarised, cell with vacuum): 24 to 25 min each on 16 vCPUs (Intel Xeon).", "Together these used 70 vCPU-hours.", "These runs were for 4 cuts of its faces together."]}}